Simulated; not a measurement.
{"material": "amorphous Ho₀.₆Ta₀.₄O₁.₉ on GaN", "family": "amorphous insulators on GaN and silicon carbide", "design": {"channel": "GaN", "host": "Ho", "guest": "Ta", "share": 0.4, "nitrogen": 0}, "what": "one periodic stack of amorphous Ho₀.₆Ta₀.₄O₁.₉ and GaN(0001), with two interfaces", "formula": "Ga120Ho22Ta14H18N120O77", "method": "Quenched from the melt with the learned potential PET-MAD, and partly relaxed in r²SCAN (our DFT code) with the channel's inner planes held. The barriers use this stack's line-up, HSE06 edges for the channel, and dielectric-dependent PBE0 edges for the vibrating glass. The channel is two mirrored halves, whose backs are capped with hydrogen and face each other across a gap.", "check_against_measurements": {"summary": "Barriers for holes were compared with 18 photoemission values from three groups, mostly of simple oxides on GaN. A change of insulator within one group's values was 0.63 eV off, against 1.03 eV for predicting no change, but among the metal oxides alone it was hardly better than predicting no change. Barriers for electrons failed the same check (1.6 eV off, no better than no change), and oxynitrides, the interface's own dipole and the other properties are unchecked.", "properties": {"barrier for holes": {"bar": "missed, with an error in a change of 0.63 eV, where 0.5 was allowed and predicting no change gives 1.03", "least_change_taken_as_resolved": "0.65 eV"}}, "failed": {"barrier for electrons": "an error in a change of 1.63 eV, against a bar of 0.50 and 1.60 for predicting no change"}}, "known_limit": "Against 12 measured cases on GaN and SiC, ten of this method's conduction edges were within about 0.8 eV, as often high as low. MgO's was about 3 eV too low, and that of an oxide of Al and Ti 1.5 eV too high. So a change in the barrier for electrons between insulators was no better than predicting none. Where our DFT code holds a lanthanide's 4f shell in the core, it uses pslibrary's PAW files with an added f projector. That projector was set by agreement with VASP, so a repeat in VASP isn't wholly independent.", "caveats": ["The learned potential treated Ho as Y. DFT has Ho with its 4f shell in the core, so the edges leave out any 4f levels.", "By our own rule, a cell is partly crystallised if its cations' strongest Bragg peak is over half a perfect crystal's. Glassy ones have 0.15 to 0.4 of it, and some lie between.", "The hybrid's gaps of these glasses can miss those of real films by about 2 eV either way. Silica's is 9.9 eV against a measured 8.9 (Afanas'ev and Stesmans, 2000), and MgO's barriers on GaN are 2.3 eV for holes and 0.1 for electrons, against a measured 1.2 and 2.8 (Supardan and colleagues, 2019)."], "quench_ps": 13.8, "partly_crystallised": false, "strongest_bragg_peak_of_the_cations": 0.222, "barriers_ev": {"electrons": 1.431, "holes": 1.377}, "r2scan_gap_at_one_k_point_ev": 2.422, "largest_force_left_ev_angstrom": 0.096, "structure_from_learned_potential": {"lattice_angstrom": [[9.567, 5.524, 0.0], [-9.567, 5.524, 0.0], [0.0, 0.0, 46.624]], "sites_fractional": [["Ga", 0.9959, 0.4974, 0.6049], ["Ga", 0.1624, 0.8332, 0.6047], ["Ga", 0.9994, 0.9982, 0.5999], ["Ga", 0.1661, 0.3333, 0.6021], ["Ga", 0.3302, 0.6673, 0.6031], ["Ga", 0.3338, 0.1688, 0.6008], ["Ga", 0.5005, 0.501, 0.6015], ["Ga", 0.6652, 0.8319, 0.6], ["Ga", 0.4927, 0.9967, 0.6018], ["Ga", 0.6653, 0.3359, 0.5996], ["Ga", 0.8332, 0.6674, 0.6025], ["Ga", 0.8285, 0.1644, 0.601], ["N", 0.164, 0.6669, 0.5899], ["N", 0.3275, 0.9985, 0.5886], ["N", 0.1661, 0.1679, 0.5877], ["N", 0.3322, 0.5016, 0.589], ["N", 0.496, 0.8322, 0.5882], ["N", 0.4988, 0.3358, 0.5869], ["N", 0.6667, 0.6651, 0.5875], ["N", 0.8313, 0.999, 0.5875], ["N", 0.6613, 0.1643, 0.588], ["N", 0.8346, 0.5019, 0.5881], ["N", 0.9992, 0.8312, 0.5879], ["N", 0.9982, 0.3314, 0.5887], ["Ga", 0.166, 0.6668, 0.5474], ["Ga", 0.3318, 0.9992, 0.5465], ["Ga", 0.1669, 0.1673, 0.546], ["Ga", 0.3332, 0.5005, 0.5465], ["Ga", 0.4989, 0.8329, 0.5462], ["Ga", 0.4998, 0.3339, 0.5456], ["Ga", 0.6671, 0.666, 0.546], ["Ga", 0.8332, 0.0, 0.5458], ["Ga", 0.6658, 0.166, 0.546], ["Ga", 0.8346, 0.5009, 0.5464], ["Ga", 0.0003, 0.8324, 0.5463], ["Ga", 0.0001, 0.3337, 0.5467], ["N", 0.0, 0.5, 0.5324], ["N", 0.1667, 0.8333, 0.5324], ["N", 0.0, 0.0, 0.5324], ["N", 0.1667, 0.3333, 0.5324], ["N", 0.3333, 0.6667, 0.5324], ["N", 0.3333, 0.1667, 0.5324], ["N", 0.5, 0.5, 0.5324], ["N", 0.6667, 0.8333, 0.5324], ["N", 0.5, 0.0, 0.5324], ["N", 0.6667, 0.3333, 0.5324], ["N", 0.8333, 0.6667, 0.5324], ["N", 0.8333, 0.1667, 0.5324], ["Ga", 0.0, 0.5, 0.4904], ["Ga", 0.1667, 0.8333, 0.4904], ["Ga", 0.0, 0.0, 0.4904], ["Ga", 0.1667, 0.3333, 0.4904], ["Ga", 0.3333, 0.6667, 0.4904], ["Ga", 0.3333, 0.1667, 0.4904], ["Ga", 0.5, 0.5, 0.4904], ["Ga", 0.6667, 0.8333, 0.4904], ["Ga", 0.5, 0.0, 0.4904], ["Ga", 0.6667, 0.3333, 0.4904], ["Ga", 0.8333, 0.6667, 0.4904], ["Ga", 0.8333, 0.1667, 0.4904], ["N", 0.1667, 0.6667, 0.4766], ["N", 0.3333, 1.0, 0.4766], ["N", 0.1667, 0.1667, 0.4766], ["N", 0.3333, 0.5, 0.4766], ["N", 0.5, 0.8333, 0.4766], ["N", 0.5, 0.3333, 0.4766], ["N", 0.6667, 0.6667, 0.4766], ["N", 0.8333, 1.0, 0.4766], ["N", 0.6667, 0.1667, 0.4766], ["N", 0.8333, 0.5, 0.4766], ["N", 0.0, 0.8333, 0.4766], ["N", 1.0, 0.3333, 0.4766], ["Ga", 0.1667, 0.6667, 0.4347], ["Ga", 0.3333, 1.0, 0.4347], ["Ga", 0.1667, 0.1667, 0.4347], ["Ga", 0.3333, 0.5, 0.4347], ["Ga", 0.5, 0.8333, 0.4347], ["Ga", 0.5, 0.3333, 0.4347], ["Ga", 0.6667, 0.6667, 0.4347], ["Ga", 0.8333, 1.0, 0.4347], ["Ga", 0.6667, 0.1667, 0.4347], ["Ga", 0.8333, 0.5, 0.4347], ["Ga", 0.0, 0.8333, 0.4347], ["Ga", 1.0, 0.3333, 0.4347], ["N", 0.0, 0.5, 0.4209], ["N", 0.1667, 0.8333, 0.4209], ["N", 0.0, 0.0, 0.4209], ["N", 0.1667, 0.3333, 0.4209], ["N", 0.3333, 0.6667, 0.4209], ["N", 0.3333, 0.1667, 0.4209], ["N", 0.5, 0.5, 0.4209], ["N", 0.6667, 0.8333, 0.4209], ["N", 0.5, 0.0, 0.4209], ["N", 0.6667, 0.3333, 0.4209], ["N", 0.8333, 0.6667, 0.4209], ["N", 0.8333, 0.1667, 0.4209], ["Ga", 0.0, 0.5, 0.379], ["Ga", 0.1667, 0.8333, 0.379], ["Ga", 0.0, 0.0, 0.379], ["Ga", 0.1667, 0.3333, 0.379], ["Ga", 0.3333, 0.6667, 0.379], ["Ga", 0.3333, 0.1667, 0.379], ["Ga", 0.5, 0.5, 0.379], ["Ga", 0.6667, 0.8333, 0.379], ["Ga", 0.5, 0.0, 0.379], ["Ga", 0.6667, 0.3333, 0.379], ["Ga", 0.8333, 0.6667, 0.379], ["Ga", 0.8333, 0.1667, 0.379], ["N", 0.1667, 0.6667, 0.3652], ["N", 0.3333, 1.0, 0.3652], ["N", 0.1667, 0.1667, 0.3652], ["N", 0.3333, 0.5, 0.3652], ["N", 0.5, 0.8333, 0.3652], ["N", 0.5, 0.3333, 0.3652], ["N", 0.6667, 0.6667, 0.3652], ["N", 0.8333, 1.0, 0.3652], ["N", 0.6667, 0.1667, 0.3652], ["N", 0.8333, 0.5, 0.3652], ["N", 0.0, 0.8333, 0.3652], ["N", 1.0, 0.3333, 0.3652], ["H", 0.3333, 1.0, 0.3434], ["H", 0.1667, 0.1667, 0.3434], ["H", 0.3333, 0.5, 0.3434], ["H", 0.5, 0.8333, 0.3434], ["H", 0.6667, 0.6667, 0.3434], ["H", 0.6667, 0.1667, 0.3434], ["H", 0.8333, 0.5, 0.3434], ["H", 0.0, 0.8333, 0.3434], ["H", 1.0, 0.3333, 0.3434], ["Ga", 0.0041, 0.5032, 0.9968], ["Ga", 0.1693, 0.842, 0.9987], ["Ga", 0.9934, 0.9985, 0.0024], ["Ga", 0.1702, 0.3274, 0.998], ["Ga", 0.3319, 0.6637, 0.9967], ["Ga", 0.3385, 0.1712, 0.0005], ["Ga", 0.5088, 0.5092, 0.9993], ["Ga", 0.6686, 0.8346, 0.0035], ["Ga", 0.5021, 0.0015, 0.0071], ["Ga", 0.6701, 0.3474, 0.9974], ["Ga", 0.8435, 0.6732, 0.0027], ["Ga", 0.8355, 0.1683, 0.9979], ["N", 0.169, 0.671, 0.0117], ["N", 0.3372, 0.0039, 0.0146], ["N", 0.1672, 0.1635, 0.0141], ["N", 0.3353, 0.4997, 0.0124], ["N", 0.4956, 0.8306, 0.0142], ["N", 0.5042, 0.34, 0.0136], ["N", 0.6739, 0.6711, 0.0154], ["N", 0.8309, 0.0058, 0.0156], ["N", 0.6694, 0.1742, 0.0114], ["N", 0.8393, 0.5008, 0.0138], ["N", 0.0063, 0.8403, 0.0156], ["N", 0.003, 0.3344, 0.0116], ["Ga", 0.1668, 0.6669, 0.0542], ["Ga", 0.3316, 0.0001, 0.0565], ["Ga", 0.1668, 0.1669, 0.0556], ["Ga", 0.3335, 0.4997, 0.0546], ["Ga", 0.4982, 0.8307, 0.0565], ["Ga", 0.5011, 0.3347, 0.0553], ["Ga", 0.6674, 0.6662, 0.0565], ["Ga", 0.8335, 0.0015, 0.0566], ["Ga", 0.6695, 0.1702, 0.0554], ["Ga", 0.8348, 0.4996, 0.0553], ["Ga", 0.0011, 0.8343, 0.0565], ["Ga", 0.0011, 0.3341, 0.0543], ["N", 0.0, 0.5, 0.0694], ["N", 0.1667, 0.8333, 0.0694], ["N", 0.0, 0.0, 0.0694], ["N", 0.1667, 0.3333, 0.0694], ["N", 0.3333, 0.6667, 0.0694], ["N", 0.3333, 0.1667, 0.0694], ["N", 0.5, 0.5, 0.0694], ["N", 0.6667, 0.8333, 0.0694], ["N", 0.5, 0.0, 0.0694], ["N", 0.6667, 0.3333, 0.0694], ["N", 0.8333, 0.6667, 0.0694], ["N", 0.8333, 0.1667, 0.0694], ["Ga", 0.0, 0.5, 0.1114], ["Ga", 0.1667, 0.8333, 0.1114], ["Ga", 0.0, 0.0, 0.1114], ["Ga", 0.1667, 0.3333, 0.1114], ["Ga", 0.3333, 0.6667, 0.1114], ["Ga", 0.3333, 0.1667, 0.1114], ["Ga", 0.5, 0.5, 0.1114], ["Ga", 0.6667, 0.8333, 0.1114], ["Ga", 0.5, 0.0, 0.1114], ["Ga", 0.6667, 0.3333, 0.1114], ["Ga", 0.8333, 0.6667, 0.1114], ["Ga", 0.8333, 0.1667, 0.1114], ["N", 0.1667, 0.6667, 0.1251], ["N", 0.3333, 1.0, 0.1251], ["N", 0.1667, 0.1667, 0.1251], ["N", 0.3333, 0.5, 0.1251], ["N", 0.5, 0.8333, 0.1251], ["N", 0.5, 0.3333, 0.1251], ["N", 0.6667, 0.6667, 0.1251], ["N", 0.8333, 1.0, 0.1251], ["N", 0.6667, 0.1667, 0.1251], ["N", 0.8333, 0.5, 0.1251], ["N", 0.0, 0.8333, 0.1251], ["N", 1.0, 0.3333, 0.1251], ["Ga", 0.1667, 0.6667, 0.1671], ["Ga", 0.3333, 1.0, 0.1671], ["Ga", 0.1667, 0.1667, 0.1671], ["Ga", 0.3333, 0.5, 0.1671], ["Ga", 0.5, 0.8333, 0.1671], ["Ga", 0.5, 0.3333, 0.1671], ["Ga", 0.6667, 0.6667, 0.1671], ["Ga", 0.8333, 1.0, 0.1671], ["Ga", 0.6667, 0.1667, 0.1671], ["Ga", 0.8333, 0.5, 0.1671], ["Ga", 0.0, 0.8333, 0.1671], ["Ga", 1.0, 0.3333, 0.1671], ["N", 0.0, 0.5, 0.1808], ["N", 0.1667, 0.8333, 0.1808], ["N", 0.0, 0.0, 0.1808], ["N", 0.1667, 0.3333, 0.1808], ["N", 0.3333, 0.6667, 0.1808], ["N", 0.3333, 0.1667, 0.1808], ["N", 0.5, 0.5, 0.1808], ["N", 0.6667, 0.8333, 0.1808], ["N", 0.5, 0.0, 0.1808], ["N", 0.6667, 0.3333, 0.1808], ["N", 0.8333, 0.6667, 0.1808], ["N", 0.8333, 0.1667, 0.1808], ["Ga", 0.0, 0.5, 0.2228], ["Ga", 0.1667, 0.8333, 0.2228], ["Ga", 0.0, 0.0, 0.2228], ["Ga", 0.1667, 0.3333, 0.2228], ["Ga", 0.3333, 0.6667, 0.2228], ["Ga", 0.3333, 0.1667, 0.2228], ["Ga", 0.5, 0.5, 0.2228], ["Ga", 0.6667, 0.8333, 0.2228], ["Ga", 0.5, 0.0, 0.2228], ["Ga", 0.6667, 0.3333, 0.2228], ["Ga", 0.8333, 0.6667, 0.2228], ["Ga", 0.8333, 0.1667, 0.2228], ["N", 0.1667, 0.6667, 0.2365], ["N", 0.3333, 1.0, 0.2365], ["N", 0.1667, 0.1667, 0.2365], ["N", 0.3333, 0.5, 0.2365], ["N", 0.5, 0.8333, 0.2365], ["N", 0.5, 0.3333, 0.2365], ["N", 0.6667, 0.6667, 0.2365], ["N", 0.8333, 1.0, 0.2365], ["N", 0.6667, 0.1667, 0.2365], ["N", 0.8333, 0.5, 0.2365], ["N", 0.0, 0.8333, 0.2365], ["N", 1.0, 0.3333, 0.2365], ["H", 0.3333, 1.0, 0.2584], ["H", 0.1667, 0.1667, 0.2584], ["H", 0.3333, 0.5, 0.2584], ["H", 0.5, 0.8333, 0.2584], ["H", 0.6667, 0.6667, 0.2584], ["H", 0.6667, 0.1667, 0.2584], ["H", 0.8333, 0.5, 0.2584], ["H", 0.0, 0.8333, 0.2584], ["H", 1.0, 0.3333, 0.2584], ["O", 0.0159, 0.4984, 0.9565], ["Ho", 0.3168, 0.7115, 0.7863], ["Ho", 0.7052, 0.9459, 0.8345], ["O", 0.3317, 0.5712, 0.9004], ["Ta", 0.581, 0.0115, 0.7656], ["O", 0.935, 0.4691, 0.747], ["Ho", 0.0713, 0.7182, 0.9301], ["O", 0.4863, 0.3669, 0.6927], ["O", 0.3344, 0.6685, 0.6448], ["O", 0.7186, 0.1077, 0.8618], ["O", 0.95, 0.9917, 0.9638], ["O", 0.1552, 0.648, 0.7023], ["O", 0.4065, 0.5734, 0.7868], ["Ho", 0.9733, 0.1415, 0.664], ["Ta", 0.9514, 0.9178, 0.8796], ["O", 0.5983, 0.2014, 0.9114], ["O", 0.6607, 0.3377, 0.639], ["O", 0.1675, 0.2931, 0.9592], ["Ho", 0.9338, 0.3049, 0.8567], ["O", 0.1926, 0.1786, 0.6875], ["O", 0.3337, 0.0065, 0.8671], ["Ta", 0.0313, 0.6652, 0.7277], ["O", 0.1973, 0.7266, 0.8872], ["Ho", 0.482, 0.2976, 0.9275], ["O", 0.9022, 0.1453, 0.8186], ["O", 0.3528, 0.2068, 0.6396], ["O", 0.2509, 0.2774, 0.8145], ["O", 0.4726, 0.7986, 0.8598], ["O", 0.5465, 0.9256, 0.8011], ["Ta", 0.7965, 0.9816, 0.9385], ["O", 0.6581, 0.7089, 0.7517], ["O", 0.6334, 0.6667, 0.6924], ["Ho", 0.0483, 0.0633, 0.8051], ["O", 0.2387, 0.7386, 0.8281], ["O", 0.2899, 0.2111, 0.902], ["O", 0.0032, 0.7923, 0.8573], ["O", 0.4742, 0.9931, 0.6416], ["Ta", 0.2889, 0.6461, 0.8678], ["O", 0.9009, 0.9779, 0.6992], ["Ho", 0.8126, 0.3375, 0.9272], ["O", 0.167, 0.4779, 0.8497], ["O", 0.0177, 0.2886, 0.6995], ["Ho", 0.6471, 0.1679, 0.6614], ["O", 0.7621, 0.0443, 0.7533], ["O", 0.2929, 0.3603, 0.7463], ["O", 0.9382, 0.0456, 0.9087], ["O", 0.8324, 0.4383, 0.8635], ["O", 0.1351, 0.4753, 0.7854], ["O", 0.9994, 0.9934, 0.6391], ["Ho", 0.083, 0.1661, 0.7274], ["O", 0.4984, 0.5051, 0.6423], ["Ta", 0.5055, 0.6811, 0.6647], ["Ta", 0.1881, 0.8615, 0.8458], ["Ta", 0.7359, 0.5992, 0.9357], ["O", 0.1941, 0.9786, 0.8173], ["Ta", 0.7179, 0.413, 0.8334], ["O", 0.5567, 0.5495, 0.9612], ["O", 0.0689, 0.067, 0.8555], ["O", 0.8827, 0.6831, 0.9646], ["O", 0.9936, 0.4783, 0.6432], ["O", 0.5352, 0.3017, 0.8443], ["O", 0.8342, 0.6728, 0.6424], ["O", 0.8578, 0.5581, 0.9153], ["Ho", 0.1335, 0.4793, 0.6736], ["O", 0.859, 0.5833, 0.7063], ["O", 0.5176, 0.8292, 0.688], ["O", 0.761, 0.7759, 0.924], ["Ta", 0.3362, 0.3206, 0.6663], ["Ho", 0.3213, 0.8501, 0.6728], ["Ta", 0.2679, 0.9674, 0.7408], ["Ho", 0.6945, 0.4991, 0.6692], ["Ho", 0.1472, 0.075, 0.9383], ["O", 0.6381, 0.799, 0.6386], ["O", 0.9833, 0.3443, 0.9026], ["Ho", 0.9078, 0.2799, 0.7795], ["O", 0.3321, 0.6421, 0.9575], ["O", 0.0929, 0.8463, 0.7116], ["Ho", 0.6935, 0.8692, 0.7196], ["O", 0.3702, 0.0103, 0.7066], ["O", 0.6992, 0.3109, 0.698], ["O", 0.0597, 0.2144, 0.7718], ["O", 0.8158, 0.151, 0.957], ["O", 0.6435, 0.4629, 0.75], ["O", 0.7915, 0.3256, 0.8118], ["O", 0.7774, 0.8432, 0.8634], ["Ta", 0.7748, 0.6941, 0.7795], ["O", 0.1756, 0.3306, 0.6431], ["O", 0.156, 0.8371, 0.6449], ["Ta", 0.7449, 0.3871, 0.7344], ["Ho", 0.3117, 0.1983, 0.8566], ["O", 0.348, 0.1744, 0.9618], ["Ho", 0.5166, 0.6897, 0.9295], ["Ta", 0.25, 0.3922, 0.7843], ["O", 0.6298, 0.9277, 0.9161], ["Ho", 0.4906, 0.5087, 0.7273], ["O", 0.1778, 0.8807, 0.9607], ["O", 0.6818, 0.3898, 0.9582], ["O", 0.0544, 0.8867, 0.91], ["O", 0.5812, 0.5084, 0.9095], ["O", 0.1675, 0.0504, 0.7529], ["O", 0.7288, 0.564, 0.8104], ["Ho", 0.9848, 0.8435, 0.669], ["O", 0.8067, 0.1456, 0.6408], ["O", 0.6917, 0.2283, 0.7571], ["O", 0.6564, 0.8481, 0.9651], ["O", 0.8375, 0.8608, 0.7989], ["Ho", 0.5362, 0.0167, 0.8863], ["O", 0.4869, 0.8467, 0.746], ["O", 0.1951, 0.7755, 0.7556], ["Ho", 0.1603, 0.4425, 0.9325], ["O", 0.4218, 0.0446, 0.766], ["O", 0.3506, 0.505, 0.6868], ["O", 0.9263, 0.7104, 0.7607]]}, "structure_after_r2scan": {"lattice_angstrom": [[9.567, 5.524, 0.0], [-9.567, 5.524, 0.0], [0.0, 0.0, 46.624]], "sites_fractional": [["Ga", 0.9984, 0.4961, 0.6048], ["Ga", 0.1637, 0.8319, 0.6045], ["Ga", 0.0003, 0.9965, 0.6], ["Ga", 0.1668, 0.3314, 0.6025], ["Ga", 0.3314, 0.6655, 0.6033], ["Ga", 0.335, 0.1681, 0.6009], ["Ga", 0.5018, 0.4994, 0.6019], ["Ga", 0.6656, 0.8298, 0.6001], ["Ga", 0.4936, 0.9953, 0.6019], ["Ga", 0.6667, 0.3344, 0.6006], ["Ga", 0.8336, 0.6652, 0.6031], ["Ga", 0.8298, 0.1632, 0.6013], ["N", 0.166, 0.6661, 0.5898], ["N", 0.3288, 0.998, 0.5886], ["N", 0.167, 0.1666, 0.5878], ["N", 0.3332, 0.4998, 0.5892], ["N", 0.4969, 0.8307, 0.5883], ["N", 0.5009, 0.3348, 0.5872], ["N", 0.6677, 0.6634, 0.5877], ["N", 0.8319, 0.9974, 0.5877], ["N", 0.6626, 0.1633, 0.5883], ["N", 0.8356, 0.5001, 0.5886], ["N", 0.9994, 0.8291, 0.5881], ["N", 0.9993, 0.3295, 0.5887], ["Ga", 0.1663, 0.6667, 0.5474], ["Ga", 0.332, 0.9991, 0.5466], ["Ga", 0.1669, 0.1673, 0.5461], ["Ga", 0.3333, 0.5002, 0.5467], ["Ga", 0.4989, 0.8327, 0.5463], ["Ga", 0.5003, 0.3339, 0.5458], ["Ga", 0.6673, 0.6657, 0.5461], ["Ga", 0.8332, 0.9999, 0.5459], ["Ga", 0.6659, 0.166, 0.5462], ["Ga", 0.8345, 0.5007, 0.5467], ["Ga", 0.0001, 0.8319, 0.5464], ["Ga", 0.0002, 0.3334, 0.5467], ["N", 0.0, 0.5, 0.5324], ["N", 0.1667, 0.8333, 0.5324], ["N", 0.0, 0.0, 0.5324], ["N", 0.1667, 0.3333, 0.5324], ["N", 0.3333, 0.6667, 0.5324], ["N", 0.3333, 0.1667, 0.5324], ["N", 0.5, 0.5, 0.5324], ["N", 0.6667, 0.8333, 0.5324], ["N", 0.5, 0.0, 0.5324], ["N", 0.6667, 0.3333, 0.5324], ["N", 0.8333, 0.6667, 0.5324], ["N", 0.8333, 0.1667, 0.5324], ["Ga", 0.0, 0.5, 0.4904], ["Ga", 0.1667, 0.8333, 0.4904], ["Ga", 0.0, 0.0, 0.4904], ["Ga", 0.1667, 0.3333, 0.4904], ["Ga", 0.3333, 0.6667, 0.4904], ["Ga", 0.3333, 0.1667, 0.4904], ["Ga", 0.5, 0.5, 0.4904], ["Ga", 0.6667, 0.8333, 0.4904], ["Ga", 0.5, 0.0, 0.4904], ["Ga", 0.6667, 0.3333, 0.4904], ["Ga", 0.8333, 0.6667, 0.4904], ["Ga", 0.8333, 0.1667, 0.4904], ["N", 0.1667, 0.6667, 0.4766], ["N", 0.3333, 1.0, 0.4766], ["N", 0.1667, 0.1667, 0.4766], ["N", 0.3333, 0.5, 0.4766], ["N", 0.5, 0.8333, 0.4766], ["N", 0.5, 0.3333, 0.4766], ["N", 0.6667, 0.6667, 0.4766], ["N", 0.8333, 1.0, 0.4766], ["N", 0.6667, 0.1667, 0.4766], ["N", 0.8333, 0.5, 0.4766], ["N", 0.0, 0.8333, 0.4766], ["N", 1.0, 0.3333, 0.4766], ["Ga", 0.1667, 0.6667, 0.4347], ["Ga", 0.3333, 1.0, 0.4347], ["Ga", 0.1667, 0.1667, 0.4347], ["Ga", 0.3333, 0.5, 0.4347], ["Ga", 0.5, 0.8333, 0.4347], ["Ga", 0.5, 0.3333, 0.4347], ["Ga", 0.6667, 0.6667, 0.4347], ["Ga", 0.8333, 1.0, 0.4347], ["Ga", 0.6667, 0.1667, 0.4347], ["Ga", 0.8333, 0.5, 0.4347], ["Ga", 0.0, 0.8333, 0.4347], ["Ga", 1.0, 0.3333, 0.4347], ["N", 0.0, 0.5, 0.4209], ["N", 0.1667, 0.8333, 0.4209], ["N", 0.0, 0.0, 0.4209], ["N", 0.1667, 0.3333, 0.4209], ["N", 0.3333, 0.6667, 0.4209], ["N", 0.3333, 0.1667, 0.4209], ["N", 0.5, 0.5, 0.4209], ["N", 0.6667, 0.8333, 0.4209], ["N", 0.5, 0.0, 0.4209], ["N", 0.6667, 0.3333, 0.4209], ["N", 0.8333, 0.6667, 0.4209], ["N", 0.8333, 0.1667, 0.4209], ["Ga", 0.0, 0.5, 0.379], ["Ga", 0.1667, 0.8333, 0.379], ["Ga", 0.0, 0.0, 0.379], ["Ga", 0.1667, 0.3333, 0.379], ["Ga", 0.3333, 0.6667, 0.379], ["Ga", 0.3333, 0.1667, 0.379], ["Ga", 0.5, 0.5, 0.379], ["Ga", 0.6667, 0.8333, 0.379], ["Ga", 0.5, 0.0, 0.379], ["Ga", 0.6667, 0.3333, 0.379], ["Ga", 0.8333, 0.6667, 0.379], ["Ga", 0.8333, 0.1667, 0.379], ["N", 0.1667, 0.6667, 0.3652], ["N", 0.3333, 1.0, 0.3652], ["N", 0.1667, 0.1667, 0.3652], ["N", 0.3333, 0.5, 0.3652], ["N", 0.5, 0.8333, 0.3652], ["N", 0.5, 0.3333, 0.3652], ["N", 0.6667, 0.6667, 0.3652], ["N", 0.8333, 1.0, 0.3652], ["N", 0.6667, 0.1667, 0.3652], ["N", 0.8333, 0.5, 0.3652], ["N", 0.0, 0.8333, 0.3652], ["N", 1.0, 0.3333, 0.3652], ["H", 0.3333, 1.0, 0.3434], ["H", 0.1667, 0.1667, 0.3434], ["H", 0.3333, 0.5, 0.3434], ["H", 0.5, 0.8333, 0.3434], ["H", 0.6667, 0.6667, 0.3434], ["H", 0.6667, 0.1667, 0.3434], ["H", 0.8333, 0.5, 0.3434], ["H", 0.0, 0.8333, 0.3434], ["H", 1.0, 0.3333, 0.3434], ["Ga", 0.0017, 0.5021, 0.9964], ["Ga", 0.1676, 0.8419, 0.9984], ["Ga", 0.9917, 0.9977, 0.0017], ["Ga", 0.1687, 0.3261, 0.9976], ["Ga", 0.3297, 0.6627, 0.997], ["Ga", 0.3373, 0.1707, 0.9996], ["Ga", 0.507, 0.5089, 0.9995], ["Ga", 0.6669, 0.834, 0.0033], ["Ga", 0.5011, 0.0008, 0.0064], ["Ga", 0.6681, 0.3459, 0.9966], ["Ga", 0.8419, 0.6724, 0.0021], ["Ga", 0.8338, 0.1676, 0.9972], ["N", 0.1665, 0.6703, 0.0115], ["N", 0.3361, 0.0037, 0.0142], ["N", 0.1659, 0.1624, 0.0137], ["N", 0.3335, 0.4985, 0.0124], ["N", 0.4941, 0.8298, 0.0142], ["N", 0.5029, 0.3392, 0.0131], ["N", 0.6733, 0.6711, 0.0153], ["N", 0.8299, 0.0057, 0.0152], ["N", 0.6684, 0.1738, 0.011], ["N", 0.8371, 0.4998, 0.0132], ["N", 0.0042, 0.8394, 0.0152], ["N", 0.0017, 0.3339, 0.0111], ["Ga", 0.1663, 0.6668, 0.0541], ["Ga", 0.3315, 0.0002, 0.0561], ["Ga", 0.1667, 0.1666, 0.0553], ["Ga", 0.3331, 0.4994, 0.0546], ["Ga", 0.4981, 0.8308, 0.0564], ["Ga", 0.5009, 0.3345, 0.055], ["Ga", 0.6675, 0.6663, 0.0563], ["Ga", 0.8336, 0.0016, 0.0563], ["Ga", 0.6694, 0.1702, 0.0552], ["Ga", 0.8344, 0.4994, 0.055], ["Ga", 0.0008, 0.8342, 0.0562], ["Ga", 0.0008, 0.334, 0.054], ["N", 0.0, 0.5, 0.0694], ["N", 0.1667, 0.8333, 0.0694], ["N", 0.0, 0.0, 0.0694], ["N", 0.1667, 0.3333, 0.0694], ["N", 0.3333, 0.6667, 0.0694], ["N", 0.3333, 0.1667, 0.0694], ["N", 0.5, 0.5, 0.0694], ["N", 0.6667, 0.8333, 0.0694], ["N", 0.5, 0.0, 0.0694], ["N", 0.6667, 0.3333, 0.0694], ["N", 0.8333, 0.6667, 0.0694], ["N", 0.8333, 0.1667, 0.0694], ["Ga", 0.0, 0.5, 0.1114], ["Ga", 0.1667, 0.8333, 0.1114], ["Ga", 0.0, 0.0, 0.1114], ["Ga", 0.1667, 0.3333, 0.1114], ["Ga", 0.3333, 0.6667, 0.1114], ["Ga", 0.3333, 0.1667, 0.1114], ["Ga", 0.5, 0.5, 0.1114], ["Ga", 0.6667, 0.8333, 0.1114], ["Ga", 0.5, 0.0, 0.1114], ["Ga", 0.6667, 0.3333, 0.1114], ["Ga", 0.8333, 0.6667, 0.1114], ["Ga", 0.8333, 0.1667, 0.1114], ["N", 0.1667, 0.6667, 0.1251], ["N", 0.3333, 1.0, 0.1251], ["N", 0.1667, 0.1667, 0.1251], ["N", 0.3333, 0.5, 0.1251], ["N", 0.5, 0.8333, 0.1251], ["N", 0.5, 0.3333, 0.1251], ["N", 0.6667, 0.6667, 0.1251], ["N", 0.8333, 1.0, 0.1251], ["N", 0.6667, 0.1667, 0.1251], ["N", 0.8333, 0.5, 0.1251], ["N", 0.0, 0.8333, 0.1251], ["N", 1.0, 0.3333, 0.1251], ["Ga", 0.1667, 0.6667, 0.1671], ["Ga", 0.3333, 1.0, 0.1671], ["Ga", 0.1667, 0.1667, 0.1671], ["Ga", 0.3333, 0.5, 0.1671], ["Ga", 0.5, 0.8333, 0.1671], ["Ga", 0.5, 0.3333, 0.1671], ["Ga", 0.6667, 0.6667, 0.1671], ["Ga", 0.8333, 1.0, 0.1671], ["Ga", 0.6667, 0.1667, 0.1671], ["Ga", 0.8333, 0.5, 0.1671], ["Ga", 0.0, 0.8333, 0.1671], ["Ga", 1.0, 0.3333, 0.1671], ["N", 0.0, 0.5, 0.1808], ["N", 0.1667, 0.8333, 0.1808], ["N", 0.0, 0.0, 0.1808], ["N", 0.1667, 0.3333, 0.1808], ["N", 0.3333, 0.6667, 0.1808], ["N", 0.3333, 0.1667, 0.1808], ["N", 0.5, 0.5, 0.1808], ["N", 0.6667, 0.8333, 0.1808], ["N", 0.5, 0.0, 0.1808], ["N", 0.6667, 0.3333, 0.1808], ["N", 0.8333, 0.6667, 0.1808], ["N", 0.8333, 0.1667, 0.1808], ["Ga", 0.0, 0.5, 0.2228], ["Ga", 0.1667, 0.8333, 0.2228], ["Ga", 0.0, 0.0, 0.2228], ["Ga", 0.1667, 0.3333, 0.2228], ["Ga", 0.3333, 0.6667, 0.2228], ["Ga", 0.3333, 0.1667, 0.2228], ["Ga", 0.5, 0.5, 0.2228], ["Ga", 0.6667, 0.8333, 0.2228], ["Ga", 0.5, 0.0, 0.2228], ["Ga", 0.6667, 0.3333, 0.2228], ["Ga", 0.8333, 0.6667, 0.2228], ["Ga", 0.8333, 0.1667, 0.2228], ["N", 0.1667, 0.6667, 0.2365], ["N", 0.3333, 1.0, 0.2365], ["N", 0.1667, 0.1667, 0.2365], ["N", 0.3333, 0.5, 0.2365], ["N", 0.5, 0.8333, 0.2365], ["N", 0.5, 0.3333, 0.2365], ["N", 0.6667, 0.6667, 0.2365], ["N", 0.8333, 1.0, 0.2365], ["N", 0.6667, 0.1667, 0.2365], ["N", 0.8333, 0.5, 0.2365], ["N", 0.0, 0.8333, 0.2365], ["N", 1.0, 0.3333, 0.2365], ["H", 0.3333, 1.0, 0.2584], ["H", 0.1667, 0.1667, 0.2584], ["H", 0.3333, 0.5, 0.2584], ["H", 0.5, 0.8333, 0.2584], ["H", 0.6667, 0.6667, 0.2584], ["H", 0.6667, 0.1667, 0.2584], ["H", 0.8333, 0.5, 0.2584], ["H", 0.0, 0.8333, 0.2584], ["H", 1.0, 0.3333, 0.2584], ["O", 0.0107, 0.4974, 0.9557], ["Ho", 0.3148, 0.6972, 0.7846], ["Ho", 0.7096, 0.9415, 0.8334], ["O", 0.3242, 0.5705, 0.9015], ["Ta", 0.5798, 0.0012, 0.7656], ["O", 0.9322, 0.455, 0.7468], ["Ho", 0.0604, 0.714, 0.9305], ["O", 0.4871, 0.3643, 0.6934], ["O", 0.3366, 0.6642, 0.6449], ["O", 0.7223, 0.0987, 0.8613], ["O", 0.9478, 0.9888, 0.9631], ["O", 0.1534, 0.6392, 0.7014], ["O", 0.4066, 0.5605, 0.7794], ["Ho", 0.9746, 0.1356, 0.6642], ["Ta", 0.9504, 0.9153, 0.8785], ["O", 0.5983, 0.1945, 0.9101], ["O", 0.6648, 0.333, 0.6402], ["O", 0.164, 0.291, 0.9587], ["Ho", 0.9328, 0.2953, 0.8566], ["O", 0.1921, 0.1687, 0.6873], ["O", 0.3371, 0.9947, 0.8675], ["Ta", 0.0274, 0.6499, 0.7272], ["O", 0.1862, 0.7191, 0.8846], ["Ho", 0.4775, 0.2842, 0.9255], ["O", 0.901, 0.1351, 0.8175], ["O", 0.3557, 0.2061, 0.6396], ["O", 0.2547, 0.2703, 0.8126], ["O", 0.4668, 0.7884, 0.8594], ["O", 0.5487, 0.915, 0.8009], ["Ta", 0.7935, 0.9792, 0.9382], ["O", 0.666, 0.7049, 0.7516], ["O", 0.6329, 0.6593, 0.693], ["Ho", 0.049, 0.0563, 0.8048], ["O", 0.2366, 0.7315, 0.8259], ["O", 0.2876, 0.1918, 0.9003], ["O", 0.0039, 0.7916, 0.8562], ["O", 0.4762, 0.9895, 0.6417], ["Ta", 0.2842, 0.6379, 0.8676], ["O", 0.9014, 0.9718, 0.6986], ["Ho", 0.8111, 0.3426, 0.924], ["O", 0.1652, 0.4702, 0.8492], ["O", 0.0226, 0.2822, 0.6994], ["Ho", 0.6482, 0.1608, 0.6621], ["O", 0.7606, 0.038, 0.7517], ["O", 0.2888, 0.3398, 0.7439], ["O", 0.9324, 0.0394, 0.9079], ["O", 0.8187, 0.414, 0.8672], ["O", 0.1377, 0.4658, 0.7845], ["O", 0.0011, 0.9891, 0.6391], ["Ho", 0.0791, 0.152, 0.7268], ["O", 0.5008, 0.5011, 0.6427], ["Ta", 0.5077, 0.6759, 0.665], ["Ta", 0.1894, 0.8503, 0.8465], ["Ta", 0.7251, 0.5934, 0.9356], ["O", 0.2026, 0.9856, 0.8205], ["Ta", 0.7199, 0.4029, 0.8349], ["O", 0.5557, 0.5551, 0.9616], ["O", 0.0645, 0.0665, 0.8547], ["O", 0.8779, 0.6796, 0.9638], ["O", 0.0043, 0.4782, 0.6429], ["O", 0.5355, 0.2814, 0.8423], ["O", 0.8344, 0.6669, 0.6432], ["O", 0.8514, 0.5577, 0.9147], ["Ho", 0.1363, 0.4719, 0.6738], ["O", 0.8512, 0.5625, 0.7067], ["O", 0.5218, 0.8262, 0.688], ["O", 0.7516, 0.77, 0.9242], ["Ta", 0.3366, 0.3152, 0.6672], ["Ho", 0.3224, 0.842, 0.6717], ["Ta", 0.2618, 0.9523, 0.7403], ["Ho", 0.6924, 0.4935, 0.6702], ["Ho", 0.145, 0.0701, 0.9375], ["O", 0.6381, 0.7929, 0.6385], ["O", 0.9836, 0.3416, 0.9024], ["Ho", 0.9093, 0.2741, 0.7797], ["O", 0.3269, 0.6402, 0.9578], ["O", 0.0805, 0.8302, 0.7121], ["Ho", 0.6943, 0.862, 0.7197], ["O", 0.3587, 0.9935, 0.7057], ["O", 0.6872, 0.2882, 0.7], ["O", 0.0579, 0.2045, 0.771], ["O", 0.8143, 0.1493, 0.9562], ["O", 0.639, 0.4532, 0.7505], ["O", 0.8127, 0.3303, 0.8143], ["O", 0.7763, 0.8364, 0.8624], ["Ta", 0.7772, 0.6831, 0.7799], ["O", 0.1756, 0.3245, 0.6434], ["O", 0.1584, 0.8342, 0.6447], ["Ta", 0.7394, 0.3745, 0.7353], ["Ho", 0.3108, 0.1782, 0.8541], ["O", 0.3451, 0.1722, 0.9608], ["Ho", 0.5103, 0.6891, 0.9305], ["Ta", 0.2483, 0.3773, 0.7817], ["O", 0.6234, 0.9215, 0.9159], ["Ho", 0.4898, 0.5052, 0.729], ["O", 0.1712, 0.8795, 0.9603], ["O", 0.676, 0.3845, 0.9571], ["O", 0.0488, 0.8812, 0.9095], ["O", 0.5704, 0.4971, 0.9099], ["O", 0.1623, 0.0354, 0.7531], ["O", 0.7327, 0.5558, 0.8116], ["Ho", 0.9881, 0.8393, 0.6685], ["O", 0.8101, 0.144, 0.6412], ["O", 0.6908, 0.2211, 0.7601], ["O", 0.6517, 0.8488, 0.9651], ["O", 0.8446, 0.8531, 0.7983], ["Ho", 0.5393, 0.0112, 0.8855], ["O", 0.4866, 0.8352, 0.746], ["O", 0.1936, 0.7603, 0.7548], ["Ho", 0.154, 0.441, 0.9331], ["O", 0.4185, 0.0306, 0.7649], ["O", 0.3515, 0.5001, 0.6869], ["O", 0.9262, 0.6943, 0.7612]]}, "definitions": "The barrier for holes is the channel's valence edge less the insulator's, and that for electrons is the insulator's conduction edge less the channel's. By our own rule, the glass's valence edge passes over one filled level for every 20 anions, which in oxides usually puts it 0.2 to 0.7 eV under the highest, and with nitrogen can put it further. Its conduction edge passes over up to as many empty levels that are spread over fewer than ten atoms.", "run_times": ["r²SCAN and HSE06 on the channel's crystal in our DFT code (4 atoms): 11 s on 16 vCPUs (Intel Xeon).", "melt, quench and vibrations of the glass with PET-MAD, 6 runs (99 atoms): 1,888 to 2,299 s each on 4 vCPUs (AMD EPYC).", "r²SCAN relaxation of the glass in our DFT code, 6 runs (99 atoms): 182 to 586 s each on 16 vCPUs (Intel Xeon).", "levels of the glass in our DFT code, once with HSE06 and twice with dielectric-dependent PBE0, 6 runs (99 atoms): 315 to 493 s each on 16 vCPUs (Intel Xeon).", "melt and quench of the insulator on the channel with PET-MAD, 10 runs (281 atoms): 806 to 1,570 s each on 16 vCPUs (AMD EPYC, Intel Xeon).", "r²SCAN relaxation of the stack in our DFT code, 10 runs (371 atoms): 533 to 1,137 s each on 16 vCPUs (Intel Xeon)."]}